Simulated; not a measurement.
{"formula": "Ni2Pt", "space_group": "I4_1/amd", "property": "orbital make-up of the electronic states", "method": {"name": "r²SCAN, with Löwdin's projections of the states", "program": "our DFT code", "known_error": "In our tests on 61 crystals, our DFT code and VASP agreed within 0.05 eV on a centre and 1 point on a share nine times in ten, but another choice of orbitals often changes a share by 10 to 60% of itself, and typically moves a centre by 0.1 eV, or by 0.3 for an early metal's d and 0.7 for a metal's p."}, "notes": ["Our DFT code projects the states on free atoms' orbitals, made orthogonal by Löwdin's method, and our own script averages over energy, so counts and shares are approximate.", "A shell's centre is the mean energy of the middle 80% of its filled states, over all its element's atoms, and its marks are the means around their 10% and 90% points. Its count includes its share of the bonds, so a formally empty shell has one too.", "Energies are from the Fermi level, and states are counted down to −12 eV. A shell may have gaps between its marks, so its centre is a mean and needn't be a level. Weight in a distant band can pull a mark far out, and the centre too.", "Densities of states are of both spins, and are converged to about 5%, except beside narrow peaks and in dips. Those at the Fermi level are averaged over about 0.1 eV, so beside a steep edge they take in its tail.", "The rest of the states lies in shells that aren't named, such as most elements' outer s, or in no orbital, as between the atoms. Most metals' empty p shells aren't projected on, so their neighbours' counts and shares take in part of that weight.", "These states are calculated without spin–orbit coupling, which would split Pt 5d.", "The remaining notes are on the crystal's structure and ground state.", "r²SCAN can give a metal moments that are too large, or that the real one lacks, and can choose the wrong order."], "structure": {"origin_choice": 2, "cell": {"a": 3.654, "c": 22.154}, "sites": [["Ni", "8e", 0, 0.25, 0.1251], ["Ni", "8e", 0, 0.25, 0.2939], ["Pt", "8e", 0, 0.25, 0.7945]], "relaxed_in": "r²SCAN", "starting_structure": "a calculated one from the Alexandria database"}, "values": {"filled_shells": {"Ni 3d": {"electrons_per_atom": 8.7, "centre_eV": -2.21, "lower_mark_eV": -4.5, "upper_mark_eV": -0.7}, "Pt 5d": {"electrons_per_atom": 9.0, "centre_eV": -3.84, "lower_mark_eV": -6.0, "upper_mark_eV": -1.0}}, "states_at_the_fermi_level_per_eV_per_atom": 1.2, "mean_states_per_eV_per_atom_in_ranges_from_the_fermi_level": {"−1.5 to 0 eV": 1.65, "−0.3 to 0 eV": 1.04, "0 to 0.3 eV": 1.24, "0 to 1.5 eV": 0.64}, "shares_at_the_fermi_level_percent": {"Ni 3d": 79, "Pt 5d": 14, "the rest": 6}, "states_at_the_fermi_level_per_eV_per_atom_of_its_element": {"Ni 3d": 1.43, "Pt 5d": 0.51}}, "ground_state": {"method": "r²SCAN", "program": "our DFT code", "energy_above_hull_meV_per_atom": 5, "magnetic_order": "ferromagnetic"}, "notes_on_the_results": {"notes": ["Within 1.5 eV of the Fermi level the density of states, per eV and atom and averaged over about 0.1 eV, is highest (2.57) at −1.35 eV. Within 1.5 eV of the Fermi level it is lowest (0.26) at +1.25 eV."]}, "run_times": {"this_property": ["Our DFT code, r²SCAN single point with density of states (12 atoms, 10×10×10 k-mesh, 18×18×18 k-mesh for the density of states, spin-polarised): 2.1 min on 16 vCPUs (AMD EPYC)."]}}